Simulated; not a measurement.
{"formula": "KPbPS4", "space_group": "Pnma", "property": "orbital make-up of the electronic states", "method": {"name": "r²SCAN+rVV10, with Löwdin's projections of the states", "program": "our DFT code", "known_error": "In our tests on 61 crystals, our DFT code and VASP agreed within 0.05 eV on a centre and 1 point on a share nine times in ten, but another choice of orbitals often changes a share by 10 to 60% of itself, and typically moves a centre by 0.1 eV, or by 0.3 for an early metal's d and 0.7 for a metal's p."}, "notes": ["Our DFT code projects the states on free atoms' orbitals, made orthogonal by Löwdin's method, and our own script averages over energy, so counts and shares are approximate.", "A shell's centre is the mean energy of the middle 80% of its filled states, over all its element's atoms, and its marks are the means around their 10% and 90% points. Its count includes its share of the bonds, so a formally empty shell has one too.", "Energies are from the valence-band top, and states are counted down to −17 eV. A shell may have gaps between its marks, so its centre is a mean and needn't be a level. Weight in a distant band can pull a mark far out, and the centre too.", "The shares of the highest filled and the lowest empty state are means over any states that are degenerate with them. Those within 0.3 eV can differ, since a flatter band nearby can outweigh that state.", "The rest of the states lies in shells that aren't named, such as most elements' outer s, or in no orbital, as between the atoms. Most metals' empty p shells aren't projected on, so their neighbours' counts and shares take in part of that weight.", "These states are calculated without spin–orbit coupling, which would split Pb 6p.", "The remaining notes are on the crystal's structure and ground state.", "The gap in r²SCAN+rVV10 is typically 20 to 30% too narrow, by our tests.", "With spin–orbit coupling a gap in r²SCAN+rVV10 is usually too narrow, so it needn't be nearer the real one than the gap without."], "values": {"filled_shells": {"K 3p": {"electrons_per_atom": 6.0, "centre_eV": -13.0, "lower_mark_eV": -13.1, "upper_mark_eV": -12.6}, "Pb 6s": {"electrons_per_atom": 2.0, "centre_eV": -6.4, "lower_mark_eV": -8.5, "upper_mark_eV": -0.7}, "Pb 6p": {"electrons_per_atom": 1.4, "centre_eV": null, "lower_mark_eV": null, "upper_mark_eV": -1.2}, "P 3p": {"electrons_per_atom": 2.8, "centre_eV": null, "lower_mark_eV": null, "upper_mark_eV": -4.2}, "S 3p": {"electrons_per_atom": 4.7, "centre_eV": -2.01, "lower_mark_eV": -5.7, "upper_mark_eV": -0.3}}, "shares_within_0.3_eV_of_the_valence_band_top_percent": {"S 3p": 90, "Pb 6s": 6, "Pb 6p": 1, "the rest": 2}, "shares_within_0.3_eV_of_the_conduction_band_bottom_percent": {"Pb 6p": 34, "S 3p": 29, "P 3p": 5, "the rest": 32}, "shares_of_the_highest_filled_state_percent": {"S 3p": 98, "the rest": 2}, "shares_of_the_lowest_empty_state_percent": {"Pb 6p": 39, "S 3p": 27, "P 3p": 3, "the rest": 31}}, "structure": {"cell": {"a": 16.575, "b": 6.608, "c": 6.529}, "sites": [["K", "4c", 0.2113, 0.25, -0.0198], ["Pb", "4c", 0.4779, 0.25, 0.7836], ["P", "4c", 0.4024, 0.25, 0.28], ["S", "4c", 0.0235, 0.25, 0.1483], ["S", "4c", 0.3309, 0.25, 0.5333], ["S", "8d", 0.1221, 0.5026, 0.6031]], "relaxed_in": "r²SCAN+rVV10", "starting_structure": "a measured one from the Crystallography Open Database"}, "ground_state": {"method": "r²SCAN+rVV10", "program": "our DFT code", "energy_above_hull_meV_per_atom": 0, "magnetic_order": "none"}, "notes_on_the_results": {"notes": ["Part of Pb 6p lies far down, among the s bands, which pull its lower mark down to −12.2 eV, and can pull its centre too, which comes out at −3.50 eV, so neither is given as a value.", "Part of P 3p lies far down, among the s bands, which pull its lower mark down to −12.6 eV, and can pull its centre too, which comes out at −7.51 eV, so neither is given as a value.", "The highest energy at which K 3p holds most of the states is −12.88 eV, and the next band begins 0.20 eV above that."]}, "run_times": {"this_property": ["Our DFT code, r²SCAN+rVV10 single point with density of states (28 atoms, 48 k-points, 324-point k-mesh for the density of states): 59 s on 16 vCPUs (AMD EPYC)."]}}